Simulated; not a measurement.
{"formula": "Sr", "space_group": "Fm-3m", "property": "sound speeds, the Debye temperature, and rough estimates of the thermal conductivity", "method": {"name": "Christoffel's equation for sound, starting from the crystal as relaxed in vdW-DF2", "program": "VASP 6.6.1", "run_in": "vdW-DF2", "by_quantity": ["Debye temperature, longitudinal speed of sound, transverse speed of sound: vdW-DF2, from the elastic constants"], "in_general": "The elastic constants, from strained cells in the ground state's own method, give the speeds and the Debye temperature. Cahill's model gives the conductivity of a glass, and Slack's formula a rough one for the crystal, with no scattering calculated and the anharmonicity guessed from Poisson's ratio. In our test on 51 measured crystals, with r²SCAN's elastic constants, Slack's was typically off by a factor of 2.6, either way. The ground state's own program gives the stresses. Our own scripts fit the elastic constants to them, and apply the published formulas."}, "values": {"longitudinal_sound_speed_of_a_polycrystal_in_km/s": 2.85, "shear_sound_speed_of_a_polycrystal_in_km/s": 1.62, "Debye_mean_of_the_sound_speeds_in_km/s": 1.67, "highest_sound_speed_in_any_direction_in_km/s": 3.44, "lowest_sound_speed_in_any_direction_in_km/s": 0.9, "acoustic_impedance_of_a_polycrystal_in_MRayl": 7.6, "Debye_temperature_from_the_elastic_constants_in_K": 131, "least_lattice_thermal_conductivity_at_300_K_by_Cahill's_model_in_W/(m_K)": 0.23, "lattice_thermal_conductivity_at_300_K_by_Slack's_formula_in_W/(m_K)": null}, "structure": {"cell": {"a": 6.017}, "sites": [["Sr", "4a", 0, 0, 0]], "relaxed_in": "vdW-DF2", "starting_structure": "a measured one from the Crystallography Open Database"}, "notes_on_the_results": {"notes": ["Sound, from the elastic constants by VASP's vdW-DF2: in a polycrystal 2.85 km/s lengthwise and 1.62 in shear, from a bulk modulus of 12.4 GPa, a shear modulus of 7.0 GPa and a density of 2.67 g/cm³. Its acoustic impedance is 7.6 MRayl.", "The three waves' speeds in km/s are 2.39, 2.32 and 2.32 along a. Over all directions they range from 0.90 to 3.44.", "Debye temperature: 131 K, from a mean speed of 1.67 km/s, which is over the single crystal's directions and weights the slowest waves most.", "Cahill's model gives 0.23 W/(m K) at 300 K for the conductivity that its lattice would have as a glass, which is roughly the least that it could have.", "In vdW-DF2 it is a metal, whose electrons carry and scatter heat, so Slack's estimate is left out."]}, "run_times": {"this_calculation": ["The learned potential PET-OMat, finite-difference Hessian to precondition DFT's relaxation, 2 runs (1 atom): 1 s each on 4 vCPUs (Intel Xeon).", "VASP, vdW-DF2 relaxation in a fixed cell for the elastic constants, 2 runs (1 atom, 19×19×19 k-mesh, 1 step): 95 s to 1.8 min each on 16 vCPUs (AMD EPYC).", "Together these used 55 vCPU-minutes."]}}